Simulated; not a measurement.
{"title": "Selective deposition: binding and first reactions of Ru(EtCp)₂ [bis(ethylcyclopentadienyl)ruthenium] on bare Cu(110)", "notation": "A star marks what is bound to the surface. EtCp is ethylcyclopentadienyl.", "series": [{"series": "Selective deposition: Ru(EtCp)₂ [bis(ethylcyclopentadienyl)ruthenium] on each surface", "what_changes": "the surface"}, {"series": "Selective deposition: each precursor on bare Cu(110)", "what_changes": "the precursor"}], "method": {"slab": "The slab was cut from the bulk crystal, with 6 atomic layers. The lowest 2 are held at the bulk's places. For this record DFT relaxed all but the 24 held atoms of the slab's 72 (Cu₇₂), in a periodic cell of 10.07 by 10.68 Å at 90° (1.08 nm²) that is 27.5 Å high.", "dft": "Plane-wave PAW DFT, with a cutoff of 510 eV (around which the plane waves fade out), a 4×4 mesh of k-points shifted from Γ by 0.5 and 0.5 of a step, Gaussian smearing of 0.2 eV and a dipole correction. Each gas is one molecule in a box, at the same cutoff. Structures were converged on r²SCAN+rVV10's own forces, to 0.03 eV/Å unless a doubt says otherwise, by our optimiser, in which a learned potential only chooses the next point. Each energy is then a single point with a search for lower electronic states, magnetic ones included. The values in optB88-vdW, rev-vdW-DF2 and RPBE are such single points on r²SCAN+rVV10's structures, and not those methods' own minima or saddles. RPBE has no dispersion term, so can put a state that dispersion binds, as it does a large adsorbed molecule, far too high.", "search_for_poses": "Poses of the whole molecule were proposed by the learned potential PET-MAD-S 1.6.0 and another learned potential, from 240 starts and by brief heating. DFT relaxed 7 of the lowest. The bound state is the lowest that stayed whole, of those and of the reactions' own starts, and a lower one may exist.", "search_for_reactions": "The sorts of reaction were chosen by rule, from the molecule's groups and the face's sites. Each was searched with the potential PET-MAD (PET-MAD-S 1.6, learned from r²SCAN without spin), with D3(BJ) added, from many docked starts at a few sites of each kind and from the lowest poses, by climbing from half-made bonds and by driving them. DFT followed the likeliest paths of the likeliest sorts, going by their tops and by how firmly their products are held. A product is its own path's, and a lower one may lie at another site. A saddle has a negative curvature in DFT, and was followed down on both sides. No barrier was searched for between the gas, the bound state and a path's own start. A lower path, or another reaction altogether, may exist.", "warnings": "The optimiser's points go through the program's interface for dynamics, which can warn of a trajectory's energy whenever the search jumps to an unrelated structure. A real change of electronic state at a given structure shows against its single point, and is then listed as a doubt.", "states": "All of these are r²SCAN+rVV10's, unless a key names another method. An atom's number is its place in the cell, and a bonded neighbour is any atom within about 1.3 times the sum of the covalent radii, which at a saddle can be a mere contact. Energies count from the surface before the step, with any arriving gas far away. An imaginary wavenumber is from DFT's curvature along a direction that the optimiser's model gave, so its size is a lower limit. Where a molecule has no bound empty level, its LUMO is a state of its box. A d band's centre is taken from 10 eV below the Fermi level to 5 eV above. The dipole is the whole cell's, and is positive where its positive end is on top. Lists of vibrations hold the other atoms still, and so can give a smaller imaginary one. Positions are those of the molecule and the atoms that hold it, with the vacuum along +z."}, "known_errors": ["This method's transition states missed our check against measurements: r²SCAN+rVV10 put 18 of 19, mostly of small molecules on silicon and metals, lower against the gas than experiments do, and was off by 0.38 eV on average (76% of their mean size, or 3.7 decades in a rate at 250 °C), and rev-vdW-DF2 by 0.30 eV (59%). A second check judged r²SCAN+rVV10's mean errors by pass marks that we fixed beforehand. Its measurements are mostly of small molecules, and its desorptions mostly of weakly bound ones, near 200 K. The 55 free-energy barriers to desorption from metals were 22% off, mostly too high, which passes, but is no better than guessing one value for all (rev-vdW-DF2 was 30% off, mostly too low, and misses). Without Au and Ag r²SCAN+rVV10's error is 32%, which would miss. The 31 on bare oxides and graphite were 18% off, which passes (rev-vdW-DF2 was 29% off, and misses). The 20 prefactors of desorption were 1.5 decades off, mostly too high, which only just passes, but is no better than guessing one value for all. The 16 free-energy barriers to a first reaction on metals were 26% off, mostly too low, which misses (rev-vdW-DF2 was 26% off, mostly too low, and misses). The 14 free-energy barriers to a layer's decomposition on metals were 51% off, mostly too high, which misses, and is no better than guessing one value for all (rev-vdW-DF2 was 50% off, and misses). The worst was four times too high, in a perfect layer that left its fragments no free site, and 3 more layers gave no value. The 10 chances that a precursor reacts at a collision were 4.2 decades off, too high in 8, which misses, and is no better than guessing one value for all (rev-vdW-DF2 was 4.0 decades off, too high in 8, and misses). About half of those references are our estimates from the dose that saturates a face, whereas the calculation is for its best site. The 12 chances that H₂ or CH₄ reacts at a collision with a metal were 1.6 decades off, too high in 12, which passes (rev-vdW-DF2 was 1.0 decades off, too high in 10, and passes). The 43 full layers' densities were 27% off, which misses. On metals the outcome was right for 42 of 43 molecules that react on heating, and 18 of 27 that leave whole, which misses. Another 5 of its slowest cases hadn't ended. No rate was checked for a precursor of Mo, Ru or Hf, on a native oxide, or for any precursor on a layer.", "In r²SCAN+rVV10, 39 bound states moved by 0.02 eV on average (1% of the binding), and by 0.2 eV at most. The tops of 34 fastest reactions moved by 0.11 eV (11% of the barrier): four were lower by 0.1 to 0.5 eV, and three were higher, the worst by 0.8 and 1.2 eV. Once a slower reaction's top fell by 0.5 eV, which made it the fastest. Both searches share their potentials and their rules for sites, so they can miss the same path.", "Outside the rates, energies are electronic ones, extrapolated to no smearing, with no zero-point, thermal or entropy terms and no spin–orbit coupling. They hold for this slab and coverage, and the slab's size wasn't varied for this case.", "The face is one ideal slab, without steps, defects or impurities other than any that its description names, and it carries one such molecule in each cell.", "These are calculated steps on ideal slabs, and no forecast of whether or where a film grows, even where the methods agree. A rule that we built on such steps called 22 of 50 published cases of selective deposition rightly (44%), where always saying “no selectivity” gets 25."], "doubts": ["Some of these results are doubtful; see the notes after them."], "binding": {"value": {"quantity": "adsorption energy, which is negative where it binds. With its sign turned it's the barrier to desorption, if none lies in the way of adsorption", "eV": {"r²SCAN+rVV10": -1.32, "optB88-vdW": -1.08, "rev-vdW-DF2": -0.94, "RPBE": 0.54}, "agreement": "The slab's 3 methods with dispersion agree on the sign, and span 0.38 eV, or 29% of r²SCAN+rVV10's value. RPBE, without dispersion, has the opposite sign to r²SCAN+rVV10."}, "relaxed_poses_above_the_lowest_in_r²SCAN+rVV10_eV": "0.00 (it reacted), 0.97, 0.97, 1.01, 1.04, 1.11, 1.19. These are the relaxations' own energies, before any search for a lower magnetic state.", "held_by": "2 bonds between its C and the face's Cu", "shortest_distances_Å": {"its C to the face's Cu": 2.32}, "states": {"the surface alone": {"bonded_neighbours_Å": {"Cu67": "Cu47 2.45, Cu59 2.46, Cu58 2.46, Cu56 2.46, Cu55 2.46, Cu70 2.52, Cu64 2.52", "Cu70": "Cu38 2.45, Cu49 2.46, Cu58 2.46, Cu50 2.46, Cu59 2.46, Cu67 2.52, Cu61 2.52"}, "bader_charges_e": {"Cu67": 0.0, "Cu70": 0.0}, "work_function_eV": 4.54, "d_band_centres_from_the_fermi_level_eV": {"Cu67": -2.46, "Cu70": -2.46}, "dipole_e_Å": -0.02}, "the free molecule": {"bonded_neighbours_Å": {"Ru73": "10 C at 2.18 to 2.19", "C94": "H103 1.08, C95 1.43, C91 1.43, Ru73 2.18", "C96": "H105 1.08, C95 1.43, C90 1.43, Ru73 2.18"}, "bader_charges_e": {"Ru73": 0.66, "C94": -0.12, "C96": -0.11}, "homo_lumo_gap_eV": {"r²SCAN+rVV10": 4.27}}, "the bound molecule": {"bonded_neighbours_Å": {"Cu67": "C94 2.32, Cu47 2.46, Cu55 2.47, Cu56 2.48, Cu58 2.49, Cu59 2.51, Cu64 2.52, Cu70 2.55", "Cu70": "C96 2.34, Cu38 2.47, Cu49 2.47, Cu50 2.48, Cu58 2.50, Cu59 2.51, Cu61 2.52, Cu67 2.55", "Ru73": "10 C at 2.17 to 2.19", "C94": "H103 1.08, C91 1.44, C95 1.45, Ru73 2.18, Cu67 2.32", "C96": "H105 1.08, C90 1.44, C95 1.45, Ru73 2.19, Cu70 2.34"}, "bader_charges_e": {"Cu67": 0.12, "Cu70": 0.13, "Ru73": 0.68, "C94": -0.21, "C96": -0.19, "sum over the atoms from the gas": -0.02}, "work_function_eV": 3.39, "dipole_e_Å": 0.64}}, "vibrations": {"method": "r²SCAN+rVV10, harmonic, with imaginary wavenumbers written as negative", "moving_atoms": "C14H18Ru", "zero_point_energy_less_the_reactants_eV": -0.05, "wavenumbers_per_cm": [3232, 3222, 3219, 3213, 3204, 3190, 3181, 3163, 3100, 3099, 3095, 3079, 3036, 3030, 3022, 3009, 2988, 2706, 1498, 1494, 1491, 1484, 1482, 1470, 1467, 1429, 1417, 1401, 1396, 1392, 1385, 1379, 1353, 1345, 1333, 1312, 1286, 1258, 1245, 1225, 1219, 1187, 1087, 1076, 1073, 1069, 1066, 1055, 1044, 1033, 1024, 1005, 986, 985, 915, 899, 895, 864, 862, 849, 842, 829, 820, 817, 802, 787, 780, 768, 643, 630, 612, 602, 579, 541, 477, 451, 433, 416, 390, 387, 371, 345, 276, 269, 237, 225, 182, 176, 137, 116, 77, 68, 55, 49, 30, 30, 18, 14, -5]}, "positions_Å": "Cu67 12.58 10.67 12.26; Cu70 15.12 10.67 12.27; Ru73 13.90 10.63 16.43; C74 14.09 12.26 17.87; C75 12.77 11.72 17.95; C76 11.48 12.44 17.72; C77 11.56 13.56 16.69; C78 12.91 10.34 18.34; C79 14.30 10.04 18.49; C80 15.03 11.23 18.20; H81 14.35 13.27 17.59; H82 10.72 11.71 17.42; H83 11.14 12.86 18.68; H84 12.28 14.33 16.99; H85 10.59 14.04 16.56; H86 11.87 13.18 15.72; H87 12.09 9.65 18.49; H88 14.72 9.09 18.77; H89 16.10 11.34 18.21; C90 14.63 9.22 14.93; C91 13.20 9.22 14.93; C92 12.31 8.05 15.13; C93 12.94 6.88 15.87; C94 12.77 10.55 14.57; C95 13.94 11.38 14.40; C96 15.10 10.54 14.60; H97 15.27 8.37 15.13; H98 11.39 8.37 15.62; H99 11.97 7.70 14.13; H100 13.29 7.18 16.86; H101 13.78 6.47 15.31; H102 12.21 6.07 15.98; H103 11.74 10.89 14.59; H104 13.94 12.44 14.19; H105 16.13 10.88 14.63"}, "reactions": [{"sort": "scission of one of its C–H bonds", "equation": "Ru(EtCp)₂ → C₁₄H₁₇Ru* + H*, by C–H scission", "reacting_bonds": {"where_the_path's_search_began": "at a C bonded to two C, one H and one Ru, over one Cu atom", "bonds_to_break": ["C94–H103"], "pairs_that_the_search_drew_together": ["H103–Cu69", "C94–Cu69"]}, "outcome": "One saddle was found on the path.", "values": [{"quantity": "barrier, from the bound molecule to the highest saddle", "eV": {"r²SCAN+rVV10": 0.88, "optB88-vdW": 1.0, "rev-vdW-DF2": 0.99, "RPBE": 1.51}, "agreement": "The slab's 3 methods with dispersion span 0.12 eV, or 14% of r²SCAN+rVV10's value."}, {"quantity": "energy of the highest saddle, from the reactants apart", "eV": {"r²SCAN+rVV10": -0.43, "optB88-vdW": -0.08, "rev-vdW-DF2": 0.05, "RPBE": 2.05}, "agreement": "The slab's 3 methods with dispersion disagree on the sign, and span 0.48 eV, or 112% of r²SCAN+rVV10's value. RPBE, without dispersion, has the opposite sign to r²SCAN+rVV10."}, {"quantity": "reaction energy with all the products on the surface, from the reactants apart", "eV": {"r²SCAN+rVV10": -1.54, "optB88-vdW": -1.0, "rev-vdW-DF2": -0.87, "RPBE": 1.29}, "agreement": "The slab's 3 methods with dispersion agree on the sign, and span 0.67 eV, or 44% of r²SCAN+rVV10's value. RPBE, without dispersion, has the opposite sign to r²SCAN+rVV10."}], "states": [{"state": "the path's start", "is": "a minimum", "energy_eV": -1.14, "lengths_Å": {"C94–H103": 1.08, "H103–Cu69": 2.46, "C94–Cu69": 3.31}, "bonded_neighbours_Å": {"Cu69": "Cu46 2.43, Cu55 2.44, Cu58 2.44, Cu57 2.46, Cu60 2.47, Cu66 2.51, Cu72 2.52", "C94": "H103 1.08, C95 1.43, C91 1.43, Ru73 2.20", "H103": "C94 1.08"}, "bader_charges_e": {"Cu69": 0.02, "C94": -0.15, "H103": 0.04, "sum over the atoms from the gas": -0.09}, "work_function_eV": 3.64, "dipole_e_Å": 0.5}, {"state": "the saddle", "is": "a saddle", "energy_eV": -0.43, "lengths_Å": {"C94–H103": 1.54, "H103–Cu69": 1.57, "C94–Cu69": 1.97}, "imaginary_wavenumber_per_cm": 865, "bonded_neighbours_Å": {"Cu69": "H103 1.57, C94 1.97, Cu72 2.46, Cu58 2.47, Cu46 2.48, Cu55 2.50, Cu66 2.52, Cu60 2.53, Cu57 2.55", "C94": "C95 1.44, C91 1.45, Cu69 1.97, Ru73 2.28", "H103": "Cu69 1.57, Cu66 1.82"}, "bader_charges_e": {"Cu69": 0.21, "C94": -0.29, "H103": -0.05, "sum over the atoms from the gas": -0.27}, "work_function_eV": 3.17, "dipole_e_Å": 0.76, "other_bonds_since_the_reactants": "Cu66–H103 formed"}, {"state": "the path's end", "is": "a minimum", "energy_eV": -1.54, "lengths_Å": {"C94–H103": 2.82, "H103–Cu69": 1.66, "C94–Cu69": 2.08}, "bonded_neighbours_Å": {"Cu69": "H103 1.66, C94 2.08, Cu72 2.49, Cu66 2.49, Cu58 2.54, Cu55 2.58, Cu60 2.58, Cu57 2.61, Cu46 2.64", "C94": "C95 1.45, C91 1.46, Cu72 1.97, Cu69 2.08, Ru73 2.29", "H103": "Cu66 1.61, Cu69 1.66"}, "bader_charges_e": {"Cu69": 0.29, "C94": -0.37, "H103": -0.31, "sum over the atoms from the gas": -0.65}, "work_function_eV": 3.17, "dipole_e_Å": 0.74, "other_bonds_since_the_reactants": "Cu66–H103 and Cu72–C94 formed"}], "vibrations_at_its_top": {"method": "r²SCAN+rVV10, harmonic, with imaginary wavenumbers written as negative", "moving_atoms": "C14H18Ru", "zero_point_energy_less_the_reactants_eV": -0.24, "wavenumbers_per_cm": [3226, 3214, 3201, 3191, 3158, 3143, 3123, 3088, 3076, 3057, 3035, 3023, 3012, 2987, 2986, 2957, 2867, 1497, 1494, 1482, 1479, 1473, 1469, 1462, 1449, 1435, 1411, 1401, 1396, 1384, 1378, 1374, 1371, 1336, 1326, 1313, 1279, 1248, 1247, 1229, 1214, 1149, 1092, 1080, 1073, 1069, 1063, 1053, 1046, 1028, 1023, 987, 982, 920, 910, 897, 889, 865, 852, 849, 833, 826, 817, 801, 788, 773, 679, 629, 626, 611, 595, 579, 539, 483, 458, 427, 400, 376, 365, 354, 349, 269, 247, 237, 230, 213, 189, 152, 133, 121, 90, 86, 77, 68, 55, 34, 26, 15, -868]}, "positions_Å": {"the saddle": "Cu66 0.01 7.10 12.23; Cu69 2.53 7.16 12.28; Ru73 4.62 7.03 15.45; C74 6.55 8.02 14.91; C75 6.07 8.54 16.15; C76 5.77 9.97 16.49; C77 5.57 10.86 15.27; C78 6.00 7.43 17.06; C79 6.43 6.25 16.39; C80 6.77 6.61 15.05; H81 6.74 8.61 14.02; H82 4.89 10.01 17.14; H83 6.61 10.36 17.08; H84 6.49 10.93 14.67; H85 5.28 11.87 15.54; H86 4.78 10.45 14.62; H87 5.67 7.49 18.09; H88 6.49 5.26 16.81; H89 7.15 5.94 14.29; C90 2.76 7.15 16.53; C91 2.57 7.84 15.29; C92 2.12 9.26 15.17; C93 0.60 9.39 15.29; C94 2.71 6.89 14.22; C95 3.04 5.62 14.83; C96 3.05 5.78 16.24; H97 2.70 7.59 17.51; H98 2.61 9.88 15.93; H99 2.45 9.65 14.19; H100 0.25 9.07 16.27; H101 0.10 8.79 14.53; H102 0.29 10.43 15.14; H103 1.42 6.89 13.36; H104 3.22 4.70 14.29; H105 3.25 5.00 16.97", "the path's end": "Cu66 0.06 7.12 12.23; Cu69 2.55 7.14 12.45; Cu72 5.04 7.12 12.38; Ru73 5.78 6.65 15.30; C74 7.94 7.07 14.85; C75 7.56 7.71 16.07; C76 7.69 9.16 16.41; C77 7.85 10.07 15.21; C78 7.14 6.67 16.96; C79 7.27 5.41 16.29; C80 7.75 5.65 14.98; H81 8.44 7.58 14.02; H82 6.81 9.46 17.00; H83 8.55 9.28 17.08; H84 8.78 9.85 14.67; H85 7.87 11.12 15.50; H86 7.02 9.93 14.50; H87 6.80 6.82 17.97; H88 7.02 4.44 16.71; H89 7.99 4.91 14.23; C90 3.99 7.27 16.33; C91 4.03 7.97 15.08; C92 4.05 9.46 14.98; C93 2.65 10.07 15.04; C94 3.92 7.00 14.00; C95 3.90 5.71 14.66; C96 3.91 5.87 16.07; H97 4.03 7.74 17.30; H98 4.67 9.87 15.78; H99 4.53 9.74 14.03; H100 2.15 9.83 15.99; H101 2.02 9.66 14.24; H102 2.69 11.16 14.94; H103 1.18 7.20 13.38; H104 3.83 4.75 14.14; H105 3.88 5.09 16.81"}}, {"sort": "scission of its Ru–EtCp bond", "equation": "Ru(EtCp)₂ → Ru(EtCp)* + EtCp*", "reacting_bonds": {"where_the_path's_search_began": "over one Cu atom", "bonds_to_break": ["Ru73–C74", "Ru73–C75", "Ru73–C78", "Ru73–C79", "Ru73–C80"], "pairs_that_the_search_drew_together": ["Ru73–Cu67", "C74–Cu67"]}, "outcome": "Three saddles were found on the path. DFT relaxed another start to a lower form of the product than the path's end, and that gives the reaction energy. No way to it was joined.", "doubts": ["Some of these results are doubtful; see the notes after them."], "values": [{"quantity": "barrier, from the bound molecule to the highest saddle", "eV": {"r²SCAN+rVV10": 1.02, "optB88-vdW": 1.12, "rev-vdW-DF2": 1.15, "RPBE": 1.85}, "agreement": "The slab's 3 methods with dispersion span 0.13 eV, or 13% of r²SCAN+rVV10's value."}, {"quantity": "energy of the highest saddle, from the reactants apart", "eV": {"r²SCAN+rVV10": -0.29, "optB88-vdW": 0.04, "rev-vdW-DF2": 0.21, "RPBE": 2.39}, "agreement": "The slab's 3 methods with dispersion disagree on the sign, and span 0.50 eV, or 172% of r²SCAN+rVV10's value. RPBE, without dispersion, has the opposite sign to r²SCAN+rVV10."}, {"quantity": "reaction energy with all the products on the surface, from the reactants apart", "eV": {"r²SCAN+rVV10": -2.53, "optB88-vdW": -1.93, "rev-vdW-DF2": -1.78, "RPBE": 0.62}, "agreement": "The slab's 3 methods with dispersion agree on the sign, and span 0.75 eV, or 30% of r²SCAN+rVV10's value. RPBE, without dispersion, has the opposite sign to r²SCAN+rVV10."}], "notes": ["Where two minima follow each other on the path, the saddle between them wasn't located. They can differ in conformation or in bonding."], "states": [{"state": "saddle 2", "is": "a saddle", "energy_eV": -0.29, "lengths_Å": {"Ru73–C74": 2.28, "Ru73–C75": 2.15, "Ru73–C78": 2.1, "Ru73–C79": 2.18, "Ru73–C80": 2.3, "Ru73–Cu67": 3.01, "C74–Cu67": 2.53}, "imaginary_wavenumber_per_cm": 80, "bonded_neighbours_Å": {"Cu67": "Cu59 2.42, Cu56 2.44, Cu64 2.53, Cu47 2.53, Cu70 2.53, Cu58 2.59, Cu55 2.61", "Ru73": "8 C at 2.10 to 2.44", "C74": "H81 1.09, C75 1.43, C80 1.44, Ru73 2.28", "C75": "C74 1.43, C78 1.44, C76 1.50, Ru73 2.15", "C78": "H87 1.08, C79 1.43, C75 1.44, Ru73 2.10", "C79": "H88 1.08, C80 1.42, C78 1.43, Ru73 2.18", "C80": "H89 1.10, C79 1.42, C74 1.44, Ru73 2.30"}, "bader_charges_e": {"Cu67": 0.07, "Ru73": 0.62, "C74": -0.16, "C75": -0.08, "C78": -0.1, "C79": -0.09, "C80": -0.17, "sum over the atoms from the gas": 0.04}, "work_function_eV": 2.73, "dipole_e_Å": 1.02, "other_bonds_since_the_reactants": "Cu68–C94 formed, and Ru73–C94 parted"}, {"state": "the products together on the surface", "bonded_neighbours_Å": {"Cu67": "Cu58 2.44, Cu56 2.46, Cu55 2.46, Cu47 2.46, Cu70 2.51, Cu64 2.53, Cu59 2.56, Ru73 2.52", "Ru73": "C95 2.18, C91 2.19, C94 2.19, C90 2.19, C96 2.20, Cu59 2.48, Cu67 2.52, Cu68 2.52, Cu70 2.53, Cu71 2.54", "C74": "H81 1.08, C75 1.43, C80 1.43, Cu66 2.27", "C75": "C74 1.43, C78 1.43, C76 1.51", "C78": "H87 1.09, C79 1.43, C75 1.43, Cu63 2.23", "C79": "H88 1.09, C80 1.42, C78 1.43, Cu61 2.23", "C80": "H89 1.09, C79 1.42, C74 1.43, Cu64 2.20"}, "bader_charges_e": {"Cu67": -0.01, "Ru73": 0.18, "C74": -0.13, "C75": -0.11, "C78": -0.14, "C79": -0.14, "C80": -0.15}, "work_function_eV": 3.5, "dipole_e_Å": 0.53}], "notes_on_the_results": {"doubts": ["Ru73–C78 parted between intermediate 3 and the path's end, where no saddle was located, so the saddles given are those of other parts of the step."]}}], "other_sorts_that_were_searched": [{"sort": "a reaction in which its Ru–C bond parts", "equation": "Ru(EtCp)₂ → RuC₇H₉* + C₇H₉*", "outcome": "A proposed pose had this reaction, but DFT found no way to it from the gas."}], "rates": {"about": "Rates are by transition-state theory, from each named method's energies on r²SCAN+rVV10's structures, with a value for each temperature. The spread is the range of the methods' logarithms. rev-vdW-DF2 and optB88-vdW are close kin, so their agreement shows little. Gases are ideal, with their translation, rigid rotation, symmetry number and spin. Calculated vibrations are r²SCAN+rVV10's harmonic ones, of the whole molecule and of the surface's light atoms that it engages. A small imaginary one counts as real, and any under 50 cm⁻¹ is raised to that. Every site is taken to cover 0.2 nm², to match the calculated one, to ignore its neighbours and to trap each molecule that strikes it while it's empty. Desorption follows from that by detailed balance. “At once” marks a constant over kT/h, about 10¹³ s⁻¹, where this theory fails and no spread is given. A reaction's rate is how fast an unreacted site is converted for good, if that were its only reaction. A product can fall back until its by-product leaves, or until a further step uses it up, which is assumed to take a second. Only the time that a site spends unreacted is counted, so a rate can exceed that step's. An H atom that splits off an arriving molecule on a metal is assumed not to return. The rate includes the wait for a molecule, so it can't exceed the collisions, and methods that all reach that limit may still differ on the barrier. Tunnelling, other conformers and a weakly bound molecule's free gliding are left out, so the spread isn't the whole error. These are single steps on an ideal face, and not rates of growth.", "celsius": [150, 250, 350, 450], "gas_pressure_Pa": 10, "log10_collisions_with_a_site_per_second": [4.2, 4.1, 4.1, 4.1], "the_whole_molecule": {"vibrations": "calculated", "entropy_of_adsorption_J_per_mol_K_at_250_C_and_1_bar": -176, "desorption": {"log10_prefactor_per_second_at_250_C": 17.1, "arrhenius_activation_energy_eV_at_250_C": {"r²SCAN+rVV10": 1.26, "rev-vdW-DF2": 0.88, "optB88-vdW": 1.02}, "log10_rate_constant_per_second": {"r²SCAN+rVV10": [2.1, 5.0, 6.9, 8.3], "rev-vdW-DF2": [6.6, 8.6, 9.9, 10.9], "optB88-vdW": [4.9, 7.3, 8.8, 9.9], "spread": [4.5, 3.6, 3.0, 2.6]}}, "log10_share_of_sites_taken_if_it_did_not_react": {"r²SCAN+rVV10": [0.0, -0.9, -2.8, -4.2], "rev-vdW-DF2": [-2.4, -4.5, -5.8, -6.8], "optB88-vdW": [-0.8, -3.1, -4.7, -5.9], "spread": [2.4, 3.6, 3.0, 2.6]}}, "reactions": [{"equation": "Ru(EtCp)₂ → C₁₄H₁₇Ru* + H*, by C–H scission", "note": "By r²SCAN+rVV10 at 250 °C its H could return within a second, so its rate holds only if that H is carried off.", "vibrations": "calculated", "over_its_transition_state_from_the_bound_molecule": {"log10_prefactor_per_second_at_250_C": 12.5, "arrhenius_activation_energy_eV_at_250_C": {"r²SCAN+rVV10": 0.73, "rev-vdW-DF2": 0.84, "optB88-vdW": 0.84}, "log10_rate_constant_per_second": {"r²SCAN+rVV10": [3.8, 5.4, 6.6, 7.4], "rev-vdW-DF2": [2.5, 4.4, 5.7, 6.6], "optB88-vdW": [2.4, 4.3, 5.7, 6.6], "spread": [1.4, 1.1, 0.9, 0.8]}}, "log10_reverse_rate_constant_per_second": {"r²SCAN+rVV10": [0.0, 2.5, 4.2, 5.5], "rev-vdW-DF2": [2.2, 4.3, 5.8, 6.8], "optB88-vdW": [2.2, 4.3, 5.7, 6.8], "spread": [2.2, 1.8, 1.6, 1.3]}, "log10_chance_that_a_colliding_molecule_reacts_before_it_leaves": {"r²SCAN+rVV10": [0.0, -0.1, -0.5, -0.9], "rev-vdW-DF2": [-4.1, -4.2, -4.2, -4.2], "optB88-vdW": [-2.5, -2.9, -3.2, -3.3], "spread": [4.1, 4.1, 3.7, 3.3]}, "log10_rate_per_site_per_second_if_it_were_the_only_reaction": {"r²SCAN+rVV10": [3.6, 4.0, 3.6, 3.2], "rev-vdW-DF2": [0.1, -0.1, -0.2, -0.2], "optB88-vdW": [1.6, 1.2, 0.9, 0.7], "spread": [3.5, 4.1, 3.8, 3.4]}}, {"equation": "Ru(EtCp)₂ → Ru(EtCp)* + EtCp*", "vibrations": "calculated", "over_its_transition_state_from_the_bound_molecule": {"log10_prefactor_per_second_at_250_C": 12.4, "log10_rate_constant_per_second": {"r²SCAN+rVV10": [0.9, 3.1, 4.6, 5.7], "rev-vdW-DF2": [-0.6, 1.9, 3.6, 4.8], "optB88-vdW": [-0.3, 2.2, 3.8, 5.0], "spread": [1.5, 1.2, 1.0, 0.9]}}, "log10_rate_per_site_per_second_if_it_were_the_only_reaction": {"r²SCAN+rVV10": [0.9, 2.2, 1.8, 1.5], "rev-vdW-DF2": [-3.0, -2.6, -2.3, -2.0], "optB88-vdW": [-1.1, -1.0, -0.9, -0.9], "spread": [3.9, 4.8, 4.1, 3.5]}}]}, "notes_on_the_results": {"doubts": ["The bound molecule comes within 2.6 Å of its periodic image, so its energy includes that contact."]}, "run_times": ["placing of the adsorbate's starts, by geometry alone: 5 s on 4 vCPUs (AMD EPYC).", "relaxations with a learned potential, and not DFT, 2 runs (105 atoms): 1 to 50 s each on one shared H100.", "anneals by molecular dynamics, and relaxations with a learned potential, and not DFT, 4 runs (105 atoms): 57 to 73 s each on one shared H100.", "search for poses with the learned potential PET-MAD-S 1.6.0 and D3 (105 atoms): 1,686 s on 16 vCPUs (AMD EPYC).", "r²SCAN+rVV10 relaxation, with the learned potential PET-MAD choosing the steps, 12 runs (72 to 105 atoms): 60 to 1,012 s each on 32 vCPUs (AMD EPYC, Intel Xeon).", "r²SCAN+rVV10 single point, with a search for lower electronic states, 17 runs (72 to 105 atoms): 340 to 816 s each on 32 vCPUs (AMD EPYC, Intel Xeon).", "r²SCAN+rVV10 relaxation of a molecule in the DFT code, with the learned potential PET-MAD choosing the steps (33 atoms): 253 s on 16 vCPUs (AMD EPYC).", "r²SCAN+rVV10 single point of a molecule in the DFT code, with a search for lower electronic states (33 atoms): 33 s on 16 vCPUs (AMD EPYC).", "search for the step's paths with the learned potential PET-MAD and D3(BJ), 2 runs (105 atoms): 3,136 to 9,765 s each on 16 vCPUs (AMD EPYC).", "r²SCAN+rVV10 search for saddles and their ends in the DFT code, with the learned potential PET-MAD choosing the steps, 5 runs (105 atoms): 9,960 to 42,088 s each on 32 vCPUs (AMD EPYC, Intel Xeon).", "rev-vdW-DF2 single point of a molecule in the DFT code, with a search for lower electronic states (33 atoms): 31 s on 16 vCPUs (Intel Xeon).", "optB88-vdW single point of a molecule in the DFT code, with a search for lower electronic states (33 atoms): 23 s on 16 vCPUs (AMD EPYC).", "RPBE single point of a molecule in the DFT code, with a search for lower electronic states (33 atoms): 12 s on 16 vCPUs (AMD EPYC).", "rev-vdW-DF2 single point, with a search for lower electronic states, 5 runs (72 to 105 atoms): 205 to 909 s each on 32 vCPUs (AMD EPYC, Intel Xeon).", "optB88-vdW single point, with a search for lower electronic states, 5 runs (72 to 105 atoms): 208 to 522 s each on 32 vCPUs (AMD EPYC, Intel Xeon).", "RPBE single point, with a search for lower electronic states, 5 runs (72 to 105 atoms): 179 to 349 s each on 32 vCPUs (AMD EPYC).", "rev-vdW-DF2 single points on 6 structures in the DFT code, with a search for lower electronic states (105 atoms): 3,032 s on 32 vCPUs (AMD EPYC).", "optB88-vdW single points on 6 structures in the DFT code, with a search for lower electronic states (105 atoms): 1,644 s on 32 vCPUs (AMD EPYC).", "RPBE single points on 6 structures in the DFT code, with a search for lower electronic states (105 atoms): 2,324 s on 32 vCPUs (Intel Xeon).", "rev-vdW-DF2 single points on 3 structures in the DFT code, with a search for lower electronic states (105 atoms): 1,297 s on 32 vCPUs (Intel Xeon).", "optB88-vdW single points on 3 structures in the DFT code, with a search for lower electronic states (105 atoms): 1,246 s on 32 vCPUs (AMD EPYC).", "RPBE single points on 3 structures in the DFT code, with a search for lower electronic states (105 atoms): 1,280 s on 32 vCPUs (AMD EPYC).", "r²SCAN+rVV10 force constants by finite differences in the DFT code, 15 runs (105 atoms): 2,283 to 5,138 s each on 32 vCPUs (AMD EPYC, Intel Xeon).", "r²SCAN+rVV10 force constants by finite differences in the DFT code (33 atoms): 1,744 s on 16 vCPUs (Intel Xeon)."]}